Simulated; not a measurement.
{"formula": "La3EuO4Cl4", "space_group": "Pmm2", "property": "electric field gradients and quadrupole couplings", "method": {"name": "r²SCAN", "program": "dft", "known_error": "In our tests on 74 crystals, none a known magnet or with a U, 83 quadrupole couplings lay typically 10% from the measured ones, but small ones can be far off, and in four salts with nearly degenerate d orbitals Fe's Mössbauer splittings were mostly 1.6 to 3 times too large."}, "notes": ["The gradients are for atoms at rest. Vzz is the tensor's principal value of largest size. A coupling is the size of eQVzz/h, for the isotope's tabulated quadrupole moment Q (Stone, IAEA, INDC(NDS)-0833, 2021). A site's number counts its element's sites in the structure's order.", "Spin–orbit coupling is left out, which can move the gradients at and beside Eu. In our tests it moved some heavy elements' by next to nothing, and Bi's in Bi₂Se₃ by over half.", "The gradients are those of the magnetic state, whose order, uneven filling of the orbitals or slight distortion can give a site a gradient or an asymmetry that the structure's symmetry forbids. Where it makes a site's atoms differ, the largest is given. An NQR line leaves out the hyperfine field of that order, which would split it.", "The remaining notes are on the crystal's structure and ground state.", "r²SCAN puts Eu's filled 4f levels too high, which narrows the gap of a compound of divalent Eu or closes it, and its volume can be 5% too small. It also binds trivalent Eu too weakly, by about 0.6 eV for each Eu atom beyond its usual error, in our test against measurement.", "Beside the open 4f shell of trivalent Ce, Eu or Yb, the gap in r²SCAN usually opens at the 4f levels, and was 4 to 8 times too narrow in our tests on five oxides.", "r²SCAN can choose the wrong magnetic order, or give one to a crystal that really has none."], "caution": "The crystal's structure or ground state is in some doubt; see the notes after the results.", "values": {"sites": {"La1": {"Vzz_1e21_V_per_m2": 5.87, "asymmetry": 0.33, "isotope": "139La", "quadrupole_coupling_size_MHz": 29.2, "highest_NQR_line_MHz": 6.19}, "La2": {"Vzz_1e21_V_per_m2": 4.65, "asymmetry": 0.03, "isotope": "139La", "quadrupole_coupling_size_MHz": 23.2, "highest_NQR_line_MHz": 4.97}, "Eu": {"Vzz_1e21_V_per_m2": null}, "O1": {"Vzz_1e21_V_per_m2": 0.152, "asymmetry": 0.3, "isotope": "17O", "quadrupole_coupling_size_MHz": 0.094, "highest_NQR_line_MHz": 0.028}, "O2": {"Vzz_1e21_V_per_m2": 2.47, "asymmetry": 0.42, "isotope": "17O", "quadrupole_coupling_size_MHz": 1.53, "highest_NQR_line_MHz": 0.443}, "O3": {"Vzz_1e21_V_per_m2": 1.28, "asymmetry": 0.44, "isotope": "17O", "quadrupole_coupling_size_MHz": 0.789, "highest_NQR_line_MHz": 0.229}, "Cl1": {"Vzz_1e21_V_per_m2": -0.47, "asymmetry": 0.39, "Vzz_axis": "along c (towards a neighbouring La)", "isotope": "35Cl", "quadrupole_coupling_size_MHz": 0.933, "highest_NQR_line_MHz": 0.478}, "Cl2": {"Vzz_1e21_V_per_m2": -0.29, "asymmetry": 0.67, "Vzz_axis": "along c (towards a neighbouring Eu)", "isotope": "35Cl", "quadrupole_coupling_size_MHz": 0.566, "highest_NQR_line_MHz": 0.303}, "Cl3": {"Vzz_1e21_V_per_m2": -1.15, "asymmetry": 0.04, "Vzz_axis": "along c (towards a neighbouring La)", "isotope": "35Cl", "quadrupole_coupling_size_MHz": 2.27, "highest_NQR_line_MHz": 1.13}}}, "structure": {"cell": {"a": 4.076, "b": 8.146, "c": 6.937}, "sites": [["La", "1a", 0, 0, 0], ["La", "2h", 0.5, 0.2521, 0.3536], ["Eu", "1b", 0, 0.5, 0.0108], ["O", "1c", 0.5, 0, 0.177], ["O", "1d", 0.5, 0.5, 0.1748], ["O", "2g", 0, 0.2555, 0.1759], ["Cl", "1a", 0, 0, 0.5452], ["Cl", "1b", 0, 0.5, 0.5513], ["Cl", "2h", 0.5, 0.2538, 0.8115]], "relaxed_in": "r²SCAN", "starting_structure": "a guess, made by putting other elements into another crystal's structure, and relaxing or resizing it with learned potentials"}, "ground_state": {"method": "r²SCAN", "program": "dft", "energy_above_hull_meV_per_atom": 7, "magnetic_order": "ferromagnetic", "kind_of_order_is_decided_in_this_method": false}, "notes_on_the_results": {"notes": ["In 10²¹ V/m², Vzz comes out as +12.1 (asymmetry 0.18) at Eu. That isn't given as a value, since the f shell isn't half full, and this calculation can't be relied on for which of its orbitals are filled.", "By Löwdin's projections, Cl1's p orbital along the axis of Vzz holds 1.82 electrons, and the two across it 1.83 each on average; Cl2's p orbital along the axis of Vzz holds 1.82 electrons, and the two across it 1.82 each on average; Cl3's p orbital along the axis of Vzz holds 1.82 electrons, and the two across it 1.82 each on average. These counts move charge from anions to cations, so they compare only between sites with like neighbours, and to about 0.03 electron. In our tests an imbalance of under 0.2 electron followed the gradient poorly.", "The remaining notes are on the crystal's structure and ground state.", "Its Eu has a moment of about 6 μB, which marks it as trivalent, or nearly so. The real trivalent ion has no moment in its ground state, since its orbital moment, which is left out here, cancels its spin. r²SCAN also puts its one empty majority-spin 4f level at or just above the Fermi level, which closes any real gap or makes it far too narrow.", "The magnetic order is undecided, since the lowest states are too close to rank with confidence."]}, "run_times": {"this_property": ["r²SCAN single point with electric field gradients (12 atoms, 200 k-points, spin-polarised): 43 s on 16 vCPUs (Intel Xeon).", "r²SCAN single point (12 atoms, 200 k-points, spin-polarised): 81 s on 16 vCPUs (Intel Xeon).", "Together these used 33 vCPU-minutes."]}}